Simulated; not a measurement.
{"formula": "CaMnCoP2", "space_group": "I-4m2", "property": "relaxed structure and formation energy", "method": {"name": "r²SCAN", "program": "dft", "known_error": "On magnetic metals in our tests, it missed measured formation enthalpies by 0.08 eV per atom and volumes by 2% on average. Its competing phases and elements may have used any of our builds. Put on one zero, their energies agreed within 0.13 meV per atom in nine of ten, but about one magnetic run in fifty ended in another state."}, "notes": ["A learned potential took the relaxation's first steps, and DFT finished it. No distortion of lower symmetry was looked for, except any that an order of spins or orbitals brings, so the crystal may be unstable against one.", "The hull is built from a list of measured and predicted phases of these elements, in the same method. Most of those were relaxed by a learned potential and then loosely by DFT, which in a few left the potential's cell as it was.", "In our tests the cohesive energies of 22 transition metals missed by 0.4 eV per atom on average, and a compound carries its elements' errors in proportion.", "The states at the Fermi level are averaged over about 0.1 eV.", "Our list of phases has no other structure of this formula, so none was compared.", "r²SCAN puts the magnetic metals Cr, Fe and Co too low in energy beside many of their compounds, so one that has been made can seem unstable, most of all where that element is among its competing phases. In our tests, the formation energies of CoSb, Co₂P, Zr₂Co, HfCo₂, FeGe, FeSi and Cr₃Si lay about 0.1 to 0.2 eV per atom above measured ones, but those of Pt's alloys with Cr or Fe (CrPt₃, FePt, FePt₃ and Fe₃Pt) lay about as far below.", "r²SCAN can give a metal moments that are too large, or that the real one lacks, and can choose the wrong order."], "structure": {"cell": {"a": 3.782, "c": 11.282}, "sites": [["Ca", "2a", 0, 0, 0], ["Mn", "2c", 0, 0.5, 0.25], ["Co", "2d", 0, 0.5, 0.75], ["P", "4e", 0, 0, 0.362]], "relaxed_in": "r²SCAN", "before_relaxation": {"source": "a calculated one from the Open Quantum Materials Database", "space_group": "I-4m2", "cell": {"a": 3.839, "c": 9.876}, "sites": [["Ca", "2a", 0, 0, 0], ["Mn", "2c", 0, 0.5, 0.25], ["Co", "2d", 0, 0.5, 0.75], ["P", "4e", 0, 0, 0.3627]]}}, "values": {"formation_energy_eV_per_atom": -0.824, "energy_above_hull_meV_per_atom": 99, "cohesive_energy_eV_per_atom": 4.19, "band_gap_eV": 0.0, "states_at_fermi_level_per_eV_per_atom": 0.32, "unenhanced_sommerfeld_coefficient_mJ_per_K2_per_mol_of_atoms": 0.75, "density_g_per_cm3": 4.44, "volume_Å3_per_atom": 16.14, "magnetic_order": "ferrimagnetic", "kind_of_order_is_decided_in_this_method": true, "net_moment_μB_per_formula_unit": 1.86, "dimensions_of_bonding": 3, "is_polar": false, "nearest_neighbours_Å": {"Co–P": 2.27, "Mn–P": 2.27, "Ca–P": 3.09}, "neighbours": {"Ca": "8 P at 3.09 Å [CaP₈ cube]", "Mn": "4 P at 2.27 Å and 4 Co at 2.67 Å [MnP₄ tetrahedron]", "Co": "4 P at 2.27 Å and 4 Mn at 2.67 Å [CoP₄ tetrahedron]", "P": "2 Mn at 2.27 Å, 2 Co at 2.27 Å and 4 Ca at 3.09 Å"}, "shortest_distances_of_other_pairs_Å": {"Ca–Mn": 3.4, "Ca–Co": 3.4, "Ca–Ca": 3.78, "Mn–Mn": 3.78, "Co–Co": 3.78}, "lowest_mixture_of_other_formulas": [{"formula": "CaCo2P2", "space_group": "I4/mmm", "share_of_atoms": 0.5, "formation_energy_eV_per_atom": -0.858, "structure_is_from": "the Materials Project"}, {"formula": "CaMn2P2", "space_group": "P-3m1", "share_of_atoms": 0.5, "formation_energy_eV_per_atom": -0.989, "structure_is_from": "the Materials Project"}], "energy_above_that_mixture_meV_per_atom": 99}, "notes_on_the_results": {"notes": ["Through its 8 P, Ca shares faces with 4 Ca, edges with 4 Ca, 4 Mn and 4 Co, and corners with 8 Mn and 8 Co. Through its 4 P, Mn shares edges with 4 Ca and 4 Co, and corners with 8 Ca and 4 Mn (Mn–P–Mn 112°). Through its 4 P, Co shares edges with 4 Ca and 4 Mn, and corners with 8 Ca and 4 Co (Co–P–Co 112°).", "The formation energy is relative to fcc Ca, antiferromagnetic δ-Mn (lower in r²SCAN than its usual form), ferromagnetic fcc Co (lower in r²SCAN than its usual form) and black P (measured enthalpies usually start from red P or else from white P, which lies higher)."]}, "run_times": {"relaxation_and_ground_state": ["The learned potential PET-OMat, first guess at the structure, which DFT may not use (5 atoms): 12 s on 4 vCPUs (AMD EPYC).", "r²SCAN single point, 4 runs (spin-polarised): from 59 s (5 atoms, 147 k-points) to 5.7 min (10 atoms, 288 k-points, light settings) on 4 vCPUs (AMD EPYC), summing to 10 min.", "r²SCAN single point, 2 runs (20 atoms, 144 k-points, spin-polarised, light settings): 51 s to 4.8 min each on 16 vCPUs (AMD EPYC).", "r²SCAN relaxation, 4 runs (5 atoms, 512 k-points): from 7 s (2 steps) to 50 s (spin-polarised, 9 steps) on 4 vCPUs (AMD EPYC), summing to 94 s.", "r²SCAN relaxation (10 atoms, 240 k-points, spin-polarised, 6 steps): 22 s on 16 vCPUs (AMD EPYC).", "r²SCAN single point, 10 runs: from 8 s (5 atoms, 576 k-points, light settings) to 27 s (10 atoms, 288 k-points, spin-polarised, light settings) on 4 vCPUs (AMD EPYC), summing to 3.0 min.", "r²SCAN single point, 3 runs (10 atoms, spin-polarised): from 13 s (288 k-points, light settings) to 42 s (675 k-points) on 16 vCPUs (AMD EPYC), summing to 70 s.", "r²SCAN single point with band energies (5 atoms, 972 k-points, bands at 210 k-points, spin-polarised): 20 s on 16 vCPUs (AMD EPYC).", "Together these used 3.0 vCPU-hours."]}}